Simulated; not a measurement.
{"formula": "ZrRuIrIn", "space_group": "F-43m", "property": "Bader charges", "method": {"name": "r²SCAN, with Bader's analysis of the density", "program": "our DFT code", "known_error": "In our tests on over 100 crystals, our DFT code's and VASP's mean charges of an element differed by 0.01 e in the median, and by about 0.3 e at most, in perchlorates, where our DFT code's match a calculation with all the electrons."}, "notes": ["A Bader charge is not an oxidation state: in a salt it's usually smaller, and in an alloy it also counts how the atoms share the space.", "Our own script averages the atoms' charges, and gives any maximum of the density on a bond between two like atoms of a non-metal or metalloid to those atoms.", "Electrons between the atoms, as in an electride, count as an atom's unless the density has a maximum there.", "The values leave out spin–orbit coupling."], "structure": {"cell": {"a": 6.465}, "sites": [["Zr", "4a", 0, 0, 0], ["Ru", "4c", 0.25, 0.25, 0.25], ["Ir", "4d", 0.75, 0.75, 0.75], ["In", "4b", 0.5, 0.5, 0.5]], "relaxed_in": "r²SCAN", "starting_structure": "a calculated one from the Open Quantum Materials Database"}, "values": {"mean_charges_e": {"Zr": 1.72, "Ru": -0.79, "Ir": -1.49, "In": 0.56}, "mean_basin_volumes_Å3": {"Zr": 12.2, "Ru": 18.6, "Ir": 21.8, "In": 14.9}}, "ground_state": {"method": "r²SCAN", "program": "our DFT code", "energy_above_hull_meV_per_atom": 0, "magnetic_order": "none"}, "run_times": {"this_property": ["Our DFT code, r²SCAN single point with Bader charges (4 atoms, 15×15×15 k-mesh): 12 s on 4 vCPUs (AMD EPYC)."]}}